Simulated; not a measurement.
{"formula": "Na2MgCl4", "space_group": "Pbam", "property": "effective masses", "method": {"name": "r²SCAN without spin–orbit coupling or phonons, as the bare bands' conductivity masses, averaged over each edge's carriers at 300 K", "program": "The DFT code and BoltzTraP2 26.3.1", "known_error": "We have no test on bands as narrow as its holes', whose masses depend strongly on the functional, and whose real carriers often hop as small polarons, while in our tests the electrons' masses of 12 semiconductors were 8% off HSE06's."}, "notes": ["A carrier's mass is the harmonic mean over directions.", "The distance to the next band is the least at one k-point, among the states within 0.1 eV of the edge.", "Coordinates of k are in the reciprocal axes of the conventional cell.", "The remaining notes are on the crystal's structure and ground state.", "The gap of a halide in r²SCAN is typically 25 to 35% too narrow, by our tests."], "caution": "The crystal's structure or ground state is in some doubt; see the notes after the results.", "values": {"electron_mass_mₑ": 0.41, "electron_masses_by_direction_mₑ": {"along c": 0.39, "along a": 0.41, "along b": 0.42}, "electron_density_of_states_mass_mₑ": 0.4, "effective_density_of_conduction_states_at_300_K_per_cm3": 6.4e+18, "conduction_bottom_at": "Γ", "distance_to_the_next_conduction_band_eV": 1.1, "hole_mass_mₑ": 3.2, "hole_masses_by_direction_mₑ": {"along b": 2.2, "along a": 3.8, "along c": 4.9}, "hole_density_of_states_mass_mₑ": 6.1, "effective_density_of_valence_states_at_300_K_per_cm3": 3.8e+20, "valence_top_at": "near k = (0.09, 0.12, 0)", "distance_to_the_next_valence_band_eV": 0.0}, "structure": {"cell": {"a": 6.88, "b": 11.881, "c": 3.799}, "sites": [["Na", "4g", 0.0838, 0.3193, 0], ["Mg", "2b", 0, 0, 0.5], ["Cl", "4g", 0.2373, 0.0443, 0], ["Cl", "4h", 0.1218, 0.8046, 0.5]], "relaxed_in": "r²SCAN", "starting_structure": "a calculated one from the Materials Project"}, "ground_state": {"method": "r²SCAN", "program": "dft", "energy_above_hull_meV_per_atom": 8, "magnetic_order": "none"}, "notes_on_the_results": {"notes": ["The remaining notes are on the crystal's structure and ground state.", "Learned potentials relaxed some other structures of this formula and put them higher, and DFT didn't calculate them, so one may still be lower."]}, "run_times": {"this_property": ["r²SCAN single point with band energies, 2 runs (14 atoms, 30 k-points): 8 s (bands at 1 k-point) and 18 s (bands at 42 k-points) on 4 vCPUs (AMD EPYC).", "r²SCAN single point with band energies, 5 runs (14 atoms, 30 k-points): from 11 s (bands at 258 k-points) to 15 s (bands at 221 k-points) on 16 vCPUs (AMD EPYC), summing to 63 s.", "BoltzTraP2, band interpolation and Boltzmann transport (14 atoms, 10 bands, 660 irreducible k-points): 20 s on 4 vCPUs (AMD EPYC).", "Together these used 20 vCPU-minutes."]}}